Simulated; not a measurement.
{"formula": "ScCrMnC2", "space_group": "C2/m", "property": "Bader charges", "method": {"name": "r²SCAN, with Bader's analysis of the density", "program": "our DFT code", "known_error": "In our tests on over 100 crystals, our DFT code's and VASP's mean charges of an element differed by 0.01 e in the median, and by about 0.3 e at most, in perchlorates, where our DFT code's match a calculation with all the electrons."}, "notes": ["A Bader charge is not an oxidation state: in a salt it's usually smaller, and in an alloy it also counts how the atoms share the space.", "Our own script averages the atoms' charges, and gives any maximum of the density on a bond between two like atoms of a non-metal or metalloid to those atoms.", "Electrons between the atoms, as in an electride, count as an atom's unless the density has a maximum there.", "The remaining notes are on the crystal's structure and ground state.", "r²SCAN puts the magnetic metals Cr, Fe and Co too low in energy beside many of their compounds, so one that has been made can seem unstable, most of all where that element is among its competing phases.", "r²SCAN can give a metal moments that are too large, or that the real one lacks, and can choose the wrong order."], "values": {"mean_charges_e": {"Sc": 1.65, "Cr": 0.98, "Mn": 0.73, "C": -1.68}, "mean_basin_volumes_Å3": {"Sc": 10.5, "Cr": 10.4, "Mn": 9.7, "C": 13.0}}, "structure": {"cell": {"a": 11.411, "b": 3.203, "c": 7.81, "beta": 127.57}, "sites": [["Sc", "4i", 0.1934, 0, 0.1179], ["Cr", "4i", 0.3614, 0, 0.5977], ["Mn", "4i", 0.0549, 0, 0.682], ["C", "4i", 0.177, 0, 0.5829], ["C", "4i", 0.4153, 0, 0.1599]], "relaxed_in": "r²SCAN", "starting_structure": "a calculated one from the Alexandria database"}, "ground_state": {"method": "r²SCAN", "program": "our DFT code", "energy_above_hull_meV_per_atom": 104, "magnetic_order": "antiferromagnetic"}, "run_times": {"this_property": ["Our DFT code, r²SCAN single point with Bader charges (20 atoms, 480 k-points, spin-polarised): 1.8 min on 16 vCPUs (Intel Xeon)."]}}